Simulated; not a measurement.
{"formula": "MgAl2S4", "space_group": "Fd-3m", "property": "orbital make-up of the electronic states", "method": {"name": "r²SCAN, with Löwdin's projections of the states", "program": "our DFT code", "known_error": "In our tests on 61 crystals, our DFT code and VASP agreed within 0.05 eV on a centre and 1 point on a share nine times in ten, but another choice of orbitals often changes a share by 10 to 60% of itself, and typically moves a centre by 0.1 eV, or by 0.3 for an early metal's d and 0.7 for a metal's p."}, "notes": ["Our DFT code projects the states on free atoms' orbitals, made orthogonal by Löwdin's method, and our own script averages over energy, so counts and shares are approximate.", "A shell's centre is the mean energy of the middle 80% of its filled states, over all its element's atoms, and its marks are the means around their 10% and 90% points. Its count includes its share of the bonds, so a formally empty shell has one too.", "Energies are from the valence-band top, and states are counted down to −17 eV. A shell may have gaps between its marks, so its centre is a mean and needn't be a level. Weight in a distant band can pull a mark far out, and the centre too.", "The shares of the highest filled and the lowest empty state are means over any states that are degenerate with them. Those within 0.3 eV can differ, since a flatter band nearby can outweigh that state.", "The remaining notes are on the crystal's structure and ground state.", "The gap in r²SCAN is typically 20 to 30% too narrow, by our tests."], "caution": "Some of these results are doubtful; see the notes after them.", "structure": {"origin_choice": 2, "cell": {"a": 10.183}, "sites": [["Mg", "8a", 0.125, 0.125, 0.125], ["Al", "16d", 0.5, 0.5, 0.5], ["S", "32e", 0.2619, 0.2619, 0.2619]], "relaxed_in": "r²SCAN", "starting_structure": "a calculated one from the Alexandria database"}, "values": {"filled_shells": {"Al 3p": {"electrons_per_atom": 1.7, "centre_eV": null, "lower_mark_eV": null, "upper_mark_eV": -1.3}, "S 3p": {"electrons_per_atom": 4.9, "centre_eV": -2.07, "lower_mark_eV": -4.7, "upper_mark_eV": -0.4}}, "shares_within_0.3_eV_of_the_valence_band_top_percent": {"S 3p": 95, "Al 3p": 3, "the rest": 2}, "shares_within_0.3_eV_of_the_conduction_band_bottom_percent": {"S 3p": 23, "Al 3p": 2, "the rest": 76}, "shares_of_the_highest_filled_state_percent": {"S 3p": 94, "Al 3p": 4, "the rest": 1}, "shares_of_the_lowest_empty_state_percent": {"S 3p": 23, "the rest": 77}}, "ground_state": {"method": "r²SCAN", "program": "our DFT code", "energy_above_hull_meV_per_atom": 19, "magnetic_order": "none"}, "notes_on_the_results": {"notes": ["Part of Al 3p lies far down, among the s bands, which pull its lower mark down to −12.6 eV, and can pull its centre too, which comes out at −6.26 eV, so neither is given as a value.", "The rest of the states lies in shells that aren't named, such as most elements' outer s, or in no orbital, as between the atoms. At the conduction-band bottom it is so large that the named shells are a poor description. Most metals' empty p shells aren't projected on, so their neighbours' counts and shares take in part of that weight.", "The remaining notes are on the crystal's structure and ground state.", "The crystal lies 19 meV per atom above another structure of this formula, a measured one (COD 1536643) in space group Pnma."]}, "run_times": {"this_property": ["Our DFT code, r²SCAN single point with density of states (14 atoms, 5×5×5 k-mesh, 10×10×10 k-mesh for the density of states): 7 s on 16 vCPUs (AMD EPYC)."]}}